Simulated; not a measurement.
{"formula": "HfTe2", "space_group": "P-3m1", "property": "sound speeds, the Debye temperature, and rough estimates of the thermal conductivity", "method": {"name": "Christoffel's equation for sound, starting from the crystal as relaxed in r²SCAN+D4", "program": "dft", "run_in": "r²SCAN+D4", "by_quantity": ["Debye temperature, longitudinal speed of sound, transverse speed of sound: r²SCAN+D4, from the elastic constants"], "in_general": "The elastic constants, from strained cells in the ground state's own method, give the speeds and the Debye temperature. Cahill's model gives the conductivity of a glass, and Slack's formula a rough one for the crystal, with no scattering calculated and the anharmonicity guessed from Poisson's ratio. In our test on 51 measured crystals, with r²SCAN's elastic constants, Slack's was typically off by a factor of 2.6, either way. The ground state's own program gives the stresses. Our own scripts fit the elastic constants to them, and apply the published formulas."}, "structure": {"cell": {"a": 3.992, "c": 6.844}, "sites": [["Hf", "1a", 0, 0, 0], ["Te", "2d", "1/3", "2/3", 0.254]], "relaxed_in": "r²SCAN+D4", "starting_structure": "a calculated one from the Materials Project"}, "values": {"longitudinal_sound_speed_of_a_polycrystal_in_km/s": 2.55, "shear_sound_speed_of_a_polycrystal_in_km/s": 1.57, "Debye_mean_of_the_sound_speeds_in_km/s": 1.64, "highest_sound_speed_in_any_direction_in_km/s": 3.29, "lowest_sound_speed_in_any_direction_in_km/s": 1.16, "acoustic_impedance_of_a_polycrystal_in_MRayl": 19.5, "Debye_temperature_from_the_elastic_constants_in_K": 154, "least_lattice_thermal_conductivity_at_300_K_by_Cahill's_model_in_W/(m_K)": 0.31, "lattice_thermal_conductivity_at_300_K_by_Slack's_formula_in_W/(m_K)": null}, "notes_on_the_results": {"notes": ["Sound, from the elastic constants by the DFT code's r²SCAN+D4: in a polycrystal 2.55 km/s lengthwise and 1.57 in shear, from a bulk modulus of 24.6 GPa, a shear modulus of 18.9 GPa and a density of 7.62 g/cm³. Its acoustic impedance is 19.5 MRayl.", "The three waves' speeds in km/s are 3.28, 2.10 and 1.16 along a; 1.95, 1.18 and 1.18 along c. Over all directions they range from 1.16 to 3.29.", "Debye temperature: 154 K, from a mean speed of 1.64 km/s, which is over the single crystal's directions and weights the slowest waves most.", "Cahill's model gives 0.31 W/(m K) at 300 K for the conductivity that its lattice would have as a glass, which is roughly the least that it could have.", "In r²SCAN+D4 it is a metal, whose electrons carry and scatter heat, so Slack's estimate is left out.", "A scan of these strained cells with the program dftd4 found no sharp step in D4."]}, "run_times": {"this_calculation": ["r²SCAN+D4 relaxation in a fixed cell for the elastic constants, 4 runs (3 atoms, 3,971 k-points): from 27 s (3 steps) to 4.3 min (4 steps) on 16 vCPUs, summing to 7.4 min.", "r²SCAN+D4 relaxation in a fixed cell for the elastic constants (3 atoms, 3,971 k-points, 5 steps): 32 s on one H100 GPU.", "dftd4, D4 dispersion coefficients under strain (3 atoms): 1 s on 4 vCPUs (AMD EPYC).", "Together these used 2.0 vCPU-hours and 32 s of an H100."]}}